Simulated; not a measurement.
{"formula": "SnF2", "space_group": "Cc", "property": "orbital make-up of the electronic states", "method": {"name": "r²SCAN+rVV10, with Löwdin's projections of the states", "program": "our DFT code", "known_error": "In our tests on 61 crystals, our DFT code and VASP agreed within 0.05 eV on a centre and 1 point on a share nine times in ten, but another choice of orbitals often changes a share by 10 to 60% of itself, and typically moves a centre by 0.1 eV, or by 0.3 for an early metal's d and 0.7 for a metal's p."}, "notes": ["Our DFT code projects the states on free atoms' orbitals, made orthogonal by Löwdin's method, and our own script averages over energy, so counts and shares are approximate.", "A shell's centre is the mean energy of the middle 80% of its filled states, over all its element's atoms, and its marks are the means around their 10% and 90% points. Its count includes its share of the bonds, so a formally empty shell has one too.", "What a shell has below the lowest energy that is counted, as in the 2s bands of N, O and F, is left out, so its count can be short.", "Energies are from the valence-band top, and states are counted down to −12 eV, or −17 for Sn 5s. A shell may have gaps between its marks, so its centre is a mean and needn't be a level. Weight in a distant band can pull a mark far out, and the centre too.", "The shares of the highest filled and the lowest empty state are means over any states that are degenerate with them. Those within 0.3 eV can differ, since a flatter band nearby can outweigh that state.", "The rest of the states lies in shells that aren't named, such as most elements' outer s, or in no orbital, as between the atoms.", "These states are calculated without spin–orbit coupling, which would split Sn 5p.", "The remaining notes are on the crystal's structure and ground state.", "The gap of a halide in r²SCAN+rVV10 is typically 25 to 35% too narrow, by our tests."], "caution": "The crystal's structure or ground state is in some doubt; see the notes after the results.", "values": {"filled_shells": {"Sn 5s": {"electrons_per_atom": 1.7, "centre_eV": -3.58, "lower_mark_eV": -7.9, "upper_mark_eV": -0.5}, "Sn 5p": {"electrons_per_atom": 0.9, "centre_eV": -3.87, "lower_mark_eV": -6.0, "upper_mark_eV": -0.6}, "F 2p": {"electrons_per_atom": 5.6, "centre_eV": -4.5, "lower_mark_eV": -6.6, "upper_mark_eV": -3.0}}, "shares_within_0.3_eV_of_the_valence_band_top_percent": {"Sn 5s": 51, "F 2p": 33, "Sn 5p": 15, "the rest": 1}, "shares_within_0.3_eV_of_the_conduction_band_bottom_percent": {"Sn 5p": 77, "F 2p": 9, "Sn 5s": 2, "the rest": 12}, "shares_of_the_highest_filled_state_percent": {"Sn 5s": 54, "F 2p": 32, "Sn 5p": 13, "the rest": 1}, "shares_of_the_lowest_empty_state_percent": {"Sn 5p": 79, "F 2p": 9, "Sn 5s": 1, "the rest": 12}}, "structure": {"cell": {"a": 14.056, "b": 5.24, "c": 5.907, "beta": 109.58}, "sites": [["Sn", "4a", 0, 0.2362, 0], ["Sn", "4a", 0.2355, 0.2689, 0.6935], ["F", "4a", 0.0936, 0.0881, 0.5], ["F", "4a", 0.128, 0.3948, 0.8953], ["F", "4a", 0.2576, 0.0974, 0.3615], ["F", "4a", 0.433, 0.3916, 0.1461]], "relaxed_in": "r²SCAN+rVV10", "starting_structure": "a calculated one from the Alexandria database"}, "ground_state": {"method": "r²SCAN+rVV10", "program": "our DFT code", "energy_above_hull_meV_per_atom": 38, "magnetic_order": "none"}, "notes_on_the_results": {"notes": ["The remaining notes are on the crystal's structure and ground state.", "The crystal's relaxation moved far from the starting structure.", "The crystal lies 38 meV per atom above another structure of this formula, one from our own calculations in space group Pbcn.", "Another structure of this formula, a measured one (COD 1523455) in space group C2/c, lies 33 meV per atom below the crystal."]}, "run_times": {"this_property": ["Our DFT code, r²SCAN+rVV10 single point with density of states (12 atoms, 5×5×5 k-mesh, 1,440-point k-mesh for the density of states): 41 s on 16 vCPUs (AMD EPYC)."]}}